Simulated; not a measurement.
{"property": "capture of carriers at a defect's level", "host": "monoclinic HfO₂", "formula": "HfO2", "space_group": "P2_1/c", "defect": "Mg on a site of Hf next to Zr on a site of Hf", "symbol": "Mg_Hf–Zr_Hf", "level": "(+1/0)", "series": ["Capture at the levels of Mg_Hf–Zr_Hf in monoclinic HfO₂", "Capture at the (+1/0) level of Mg_Hf in monoclinic HfO₂, alone and with a neighbouring defect", "Capture at the (+1/0) level of Zr_Hf in monoclinic HfO₂, alone and with a neighbouring defect"], "method": "Every value is calculated by DFT, and not measured, in our plane-wave PAW DFT code. Each is under its method's name: the screened hybrid HSE06; DD-r²SCAN, which is r²SCAN with a share of 1/ε∞ = 0.22 of unscreened exact exchange; the middle-range hybrid HISS; or plain r²SCAN, whose gap is too narrow. The cell has 144 sites, on r²SCAN's lattice, with one mean-value k-point and smooth cutoffs centred on 510 eV (HSE06 and HISS) and 540 eV (DD-r²SCAN and r²SCAN). Each charge's start came from a search of many sites, shapes and spins in r²SCAN and HSE06, on an earlier build. HSE06 relaxed those starts. To find two states that a downhill path joins, one charge's structure is then given the other charge and relaxed. Each method relaxed both states at those spins, and followed each along the line through the minima, with closed shells kept unpolarised. Lower electronic states were searched for at both minima's structures, and not at the other points. The points take a looser SCF tolerance than the default, which moved a test's energy by under 0.2 meV. Where the carrier leaves its orbital on the defect, the difference of the two curves is extended as a straight line. Levels have Kumagai and Oba's correction (Phys. Rev. B 89, 195205), and count from that method's own band edges. The ions beyond the cell are added, as a second vibration that a point charge displaces, to the relaxation energies, Huang–Rhys factors, light, barriers and cross-sections. Cross-sections follow Alkauskas, Yan and Van de Walle (Phys. Rev. B 90, 075202), on each method's anharmonic curves. All take HSE06's electron–phonon coupling with the bands within 26 meV of the edge, uncorrected for the cell's charge, and a point charge's Sommerfeld factor at HSE06's harmonic mean mass. That analysis is by our own code. There is no spin–orbit coupling, dispersion term, vibrational entropy or narrowing of the gap by vibrations.", "lab_check": {"result": "This kind missed most of the marks that were set before it was compared with measurements. Only its levels passed. The figures are HSE06's, mostly for Si, Ge and GaN, and no gate oxide or silicon nitride was checked.", "levels": "Passed in HSE06 and DD-r²SCAN, and missed in the other two. 55 of 57 were found, and missed by 0.13 eV on average (10% of the gap), and by up to 0.67. DD-r²SCAN's missed by 0.13, HISS's by 0.18 and r²SCAN's by 0.28. Differences within a host missed by 0.14 eV, which is 90% of their mean size, though those over 0.2 eV had the right sign in 93% of pairs. The only three in oxides (Ga₂O₃ and ZnO) were all about 0.4 eV too shallow (34 to 71% of their depth). HSE06's gaps of GaN and AlN are 8% too narrow, and the other hybrids' 5 to 16% too wide. Oxides' gaps may be further off.", "relaxation_energies": "Missed. 20 were too large by 0.17 eV on average (53% of the measured mean), as an offset and not a factor, and the other hybrids' were larger still. In GaN about 0.07 eV of that comes from how the measured ones are defined. Changes within a host were good to 28%, and those over 0.1 eV had the right sign in 96% of pairs. Ten phonon energies were 37% too low, largely as they leave out the ions beyond the cell.", "light": "Missed. All 16 energies were too low, by 0.45 eV on average (17%; DD-r²SCAN's missed by 12% and HISS's by 11%) and by up to 1.3 in ZnO, though changes over 0.2 eV within a host all had the right sign. Ten widths in GaN were within 11% on average, but their order was unreliable.", "cross_sections": "Missed badly. 30 of 44 got a value. The 16 that release under three times their relaxation energy were off by a median factor of 10, and by up to 10⁵. The other 14 were off by a median factor of about 6,000, and by up to 10¹⁰ or more, nearly all too low, as were all 7 at attractive centres.", "barriers": "Missed. The cross-sections' own had a value for only 11, which missed by 0.02 eV on average, or as much as their size. Of the 16 classical barriers on the curves, 8 were under 0.1 eV, and the rest were 0.12 to 2.3 eV. So a high barrier or a small cross-section here doesn't show that the real capture is slow."}, "known_error": "A random sample, of 69 levels of 25 defects, was repeated in HSE06 in a cell about twice as large, at one k-point. In gaps over 2 eV the levels moved by 0.3% of the gap on average, the relaxation energies by 1.5% of their mean and the barriers by 5% of theirs. In narrower gaps those were 1.3%, 7% and 27%, the last mostly in a few cases. Cross-sections typically moved under twofold, but at worst by over 10⁵ (in Ge). By the later, fuller set of those repeats, about one in nine distances between the minima, and one in seven Huang–Rhys factors, moved by 10% or more. Searching 26 crossings in all coordinates changed their barriers by about 20% of their mean, and lowered 5 by over 0.1 eV. In a small cell, VASP's HSE06 repeated 172 sums of the two relaxation energies to 0.3% of their mean in the wider gaps, and to 0.5% in the narrower. In one more it ended in another electronic state, and was 55% higher. A barrier that rests on an extended curve is rough. Searching 61 defects again, with three times the random moves, found a lower state at 7 of their 183 stable charges (4%).", "definitions": "Q is the mass-weighted distance along the straight line from the higher charge's minimum (x = 0) to the lower's (x = 1). A charge's relaxation energy is its energy at the other's structure above its own minimum. Its phonon energy is from the cell's curvature along Q about that minimum, and its Huang–Rhys factor counts the phonons in its relaxation. A barrier on the curves is the least classical energy at which the two states meet, with the carrier at its band's edge. Tunnelling or a crossing off the line can make a real activation energy far lower, and a repulsive centre's field adds to it. Marcus's is (released − λ)²/4λ, for the mean relaxation energy λ, where the two are within twofold. A capture is inverted if it releases more than the final charge's relaxation energy. Light's energies are vertical ones, between the level and that band's edge. They're given where they lie in the gap and both charges keep the carrier on the defect, and don't show that it glows. A width is at half height, for a Gaussian. It takes one vibration along the line for all those in the cell, and so is narrower than they would give wherever soft and stiff ones both take part. A cross-section is for direct capture by many phonons alone, into one final structure, and is the coefficient over √(3kT/m), with the density-of-states mass. It leaves out capture through excited or hydrogen-like states, other vibrations, Auger capture and light, so a real one can be far larger. The carrier is taken to be in its band, though many oxides trap holes by themselves. A host's atom between the sites, with an empty site beside it, has sometimes just swung aside by about 1 Å, with its bonds whole. A small v is a vacancy.", "notes_with_values_in_HSE06_unless_they_name_another_method": ["In this host HSE06 traps a hole with no defect, about 0.11 eV from its band's edge. So a defect binds one only by as much as its level is deeper than that."], "band_gap_eV": {"HSE06": 5.72, "DD-r²SCAN": 6.58, "HISS": 6.58, "r²SCAN": 4.59}, "level_above_valence_band_eV": {"HSE06": 0.81, "DD-r²SCAN": 1.19, "HISS": 1.23, "r²SCAN": 0.16}, "distance_between_the_minima_u½Å": {"HSE06": 3.27, "DD-r²SCAN": 3.3, "HISS": 3.35, "r²SCAN": 2.71}, "longest_move_of_an_atom_Å": {"HSE06": 0.24, "DD-r²SCAN": 0.25, "HISS": 0.24, "r²SCAN": 0.2}, "part_of_each_relaxation_energy_from_ions_beyond_the_cell_eV": 0.28, "states": [{"charge": 1, "net_spin_μB": 1, "structure_in_HSE06": "One Zr lies on a 7-fold site of Hf, with 7 O at 2.03 to 2.33 Å. Those two atoms are 3.51 Å apart. Of the host's other atoms, these have drawn together: O–O from 2.79 to 1.31 Å. Of the host's other atoms, these have drawn apart: Hf–O from 2.14 to 3.14 Å.", "relaxation_is_a_rough_one_from_an_extended_curve_in": "HSE06, DD-r²SCAN, HISS and r²SCAN", "relaxation_energy_eV": {"HSE06": 1.18, "DD-r²SCAN": 1.3, "HISS": 1.56, "r²SCAN": 0.73}, "phonon_energy_meV": {"HSE06": 31, "DD-r²SCAN": 32, "HISS": 33, "r²SCAN": 25}, "Huang_Rhys_factor": {"HSE06": 33.0, "DD-r²SCAN": 35.0, "HISS": 42.0, "r²SCAN": 21.0}}, {"charge": 0, "net_spin_μB": 0, "structure_in_HSE06": "One Mg lies on a 7-fold site of Hf, with 7 O at 2.03 to 2.33 Å. One Zr lies on a 7-fold site of Hf, with 7 O at 2.04 to 2.27 Å. Those two atoms are 3.35 Å apart. Of the host's other atoms, these have drawn together: O–O from 2.79 to 1.46 Å. Of the host's other atoms, these have drawn apart: Hf–O from 2.14 to 3.00 Å.", "relaxation_energy_eV": {"HSE06": 1.55, "DD-r²SCAN": 1.63, "HISS": 1.73, "r²SCAN": 1.13}, "phonon_energy_meV": {"HSE06": 31, "DD-r²SCAN": 32, "HISS": 33, "r²SCAN": 31}, "Huang_Rhys_factor": {"HSE06": 44.0, "DD-r²SCAN": 46.0, "HISS": 48.0, "r²SCAN": 31.0}}], "electron_capture": {"reaction": "Mg_Hf–Zr_Hf(+1) + e⁻ → Mg_Hf–Zr_Hf(0)", "centre": "attractive", "energy_released_eV": {"HSE06": 4.91, "DD-r²SCAN": 5.39, "HISS": 5.34, "r²SCAN": 4.42}, "Marcus's_barrier_eV": {"HSE06": 2.3, "DD-r²SCAN": "over 2.5", "HISS": 2.08, "r²SCAN": "over 2.5"}, "emitted_light_eV": {"HSE06": 3.36, "DD-r²SCAN": 3.77, "HISS": 3.61, "r²SCAN": 3.3}, "its_width_at_0_K_eV": {"HSE06": 0.6, "DD-r²SCAN": 0.62, "HISS": 0.63, "r²SCAN": 0.56}, "doubts_on_the_cross_section": "In HSE06 the capture releases over three times its relaxation energy, where one vibration gives far too little, and other routes usually take over. An attractive centre often captures much faster through its hydrogen-like states.", "direct_multiphonon_cross_section_at_300_K_cm²": {"HSE06": "under 1e-24", "DD-r²SCAN": "under 1e-24", "HISS": "under 1e-24", "r²SCAN": "under 1e-24"}, "in_HSE06": {"coupling_eV_per_u½Å": 0.0057, "coupling_taken_at": "Mg_Hf–Zr_Hf(+1)", "Sommerfeld_factor_at_300_K": 10.0}}, "hole_capture": {"reaction": "Mg_Hf–Zr_Hf(0) + h⁺ → Mg_Hf–Zr_Hf(+1)", "centre": "neutral", "energy_released_eV": {"HSE06": 0.81, "DD-r²SCAN": 1.19, "HISS": 1.23, "r²SCAN": 0.16}, "barrier_rests_on_an_extended_curve_in": "HSE06, DD-r²SCAN, HISS and r²SCAN", "barrier_on_the_curves_eV": {"HSE06": 0.04, "DD-r²SCAN": 0.0, "HISS": 0.02}, "Marcus's_barrier_eV": {"HSE06": 0.06, "DD-r²SCAN": 0.01, "HISS": 0.03, "r²SCAN": 0.16}, "absorbed_light_that_frees_the_carrier_eV": {"HSE06": 2.36, "DD-r²SCAN": 2.81, "HISS": 2.97, "r²SCAN": 1.29}, "doubts_on_the_cross_section": "A value over 1.4e-14 cm² passes what s-wave scattering allows at 300 K, so it only shows that the capture is very fast.", "direct_multiphonon_cross_section_at_300_K_cm²": {"HSE06": 3.4e-14, "DD-r²SCAN": 1.1e-13, "HISS": 5.5e-14, "r²SCAN": 1e-15}, "its_range_among_the_hybrids_in_decades": 0.5, "in_HSE06": {"coupling_eV_per_u½Å": 0.057, "coupling_taken_at": "Mg_Hf–Zr_Hf(+1)", "Sommerfeld_factor_at_300_K": 1.0, "coefficient_at_300_K_cm³_per_s": 2.3e-07, "cross_section_cm²": {"150 K": 3.9e-14, "450 K": 3.1e-14}, "its_activation_energy_near_300_K_eV": 0.0}}, "agreement_between_methods": {"the_level_lies": {"in the gap's lower half": "HSE06, DD-r²SCAN, HISS and r²SCAN"}, "the_lower_barrier_on_the_curves_is": {"the hole's": "HSE06, DD-r²SCAN, HISS and r²SCAN"}, "the_electron's_capture_is": {"inverted": "HSE06, DD-r²SCAN, HISS and r²SCAN"}, "the_hole's_capture_is": {"not inverted": "HSE06, DD-r²SCAN, HISS and r²SCAN"}, "range_of_λ_among_the_hybrids_as_percent_of_its_mean": 19}, "atoms_in_HSE06": {"orbital_that_takes_the_carrier": "By Löwdin's projections at x = 0.5 and one k-point, which can make like atoms differ, it has 36% on O11 (mostly p), 32% on O12 (mostly p), 8% on O13 (mostly p) and 7% on O14 (mostly p), and 4% on the half of the atoms that is furthest from the defect.", "bonds_and_near_distances_that_change_most_Å_from_+1_to_0": ["O11–Mg1 2.288 → 2.063", "O12–Mg1 2.468 → 2.271", "O12–O11 1.313 → 1.456", "Hf1–O11 3.137 → 3.002", "Hf2–O11 2.324 → 2.191", "O12–Zr1 2.327 → 2.216"], "columns": "atom | place at x = 0, in Å from the defect's middle | move to x = 1, in Å | moments at x = 0 and 1, in μB | Bader charges likewise", "nearest_atoms": ["Mg1 | -1.37 0.10 -1.09 | 0.09 0.06 0.03 | 0.01 0.00 | 1.77 1.77", "Zr1 | 1.37 -0.10 1.09 | -0.06 0.02 -0.03 | 0.01 0.00 | 2.70 2.71", "O1 | -1.93 -1.16 -2.51 | 0.02 0.03 0.01 | 0.00 0.00 | -1.45 -1.44", "O2 | 0.03 -1.42 1.87 | -0.02 0.00 0.02 | 0.00 0.00 | -1.36 -1.36", "O3 | 0.51 -0.64 -0.71 | 0.01 -0.12 0.01 | 0.02 0.00 | -1.39 -1.38", "O4 | 2.86 -1.16 0.16 | 0.01 0.01 0.00 | 0.00 0.00 | -1.38 -1.39", "O5 | -2.33 -1.21 0.17 | 0.01 0.01 0.01 | 0.00 0.00 | -1.44 -1.44", "O6 | 1.93 1.41 2.51 | 0.01 0.02 0.01 | 0.00 0.00 | -1.40 -1.41", "O7 | 2.41 -1.11 2.76 | -0.02 0.01 0.00 | 0.00 0.00 | -1.40 -1.41", "O8 | -2.17 1.46 -2.67 | -0.08 0.03 -0.05 | 0.01 0.00 | -1.44 -1.42", "O9 | -2.72 1.50 0.04 | -0.05 0.02 -0.03 | 0.00 0.00 | -1.44 -1.43", "O10 | 2.43 1.53 -0.09 | 0.01 -0.02 0.02 | 0.00 0.00 | -1.39 -1.39", "O11 | -0.12 2.00 -0.79 | 0.04 -0.15 -0.18 | 0.42 0.00 | -0.44 -0.77", "O12 | -0.12 1.57 0.45 | -0.04 -0.11 -0.01 | 0.40 0.00 | -0.48 -0.79", "Hf1 | -0.85 2.61 -3.77 | -0.01 -0.01 0.02 | 0.00 0.00 | 2.75 2.74", "Hf2 | 1.85 3.04 -1.43 | -0.12 -0.04 0.05 | 0.00 0.00 | 2.75 2.77", "O13 | 0.03 3.67 1.86 | 0.01 0.05 0.02 | 0.05 0.00 | -1.33 -1.36", "O14 | 0.54 4.47 -0.76 | 0.00 0.06 0.00 | 0.06 0.00 | -1.33 -1.35"]}, "curves_in_HSE06": {"columns": "x | Q in u½Å | the cell's energy in eV above its own minimum, of Mg_Hf–Zr_Hf(+1) | of Mg_Hf–Zr_Hf(0). Brackets mark a point that the curve leaves out, as one charge's electrons are changing their state there or before it, and a dash one that wasn't obtained.", "points": ["-1.36 | -4.45 | 2.609 | 7.164", "-1.02 | -3.32 | 1.411 | 5.227", "-0.68 | -2.23 | 0.614 | 3.627", "-0.36 | -1.16 | 0.160 | 2.343", "0.00 | 0.00 | 0.000 | 1.267", "0.25 | 0.82 | 0.071 | 0.709", "0.50 | 1.63 | 0.265 | 0.314", "0.75 | 2.45 | 0.537 | 0.078", "1.00 | 3.27 | (0.780) | 0.000", "1.33 | 4.36 | (0.986) | 0.138", "1.70 | 5.55 | – | 0.598", "2.07 | 6.77 | – | 1.397", "2.46 | 8.06 | – | 2.591"]}, "host_crystal": {"primitive_cell_Å": ["5.1136 0.0000 -0.0068", "0.0000 5.1816 0.0000", "-0.8647 0.0000 5.2237"], "supercell_matrix": [[-1, 2, -1], [1, 2, 1], [2, -1, -1]], "nearest_image_Å": 12.4, "means_over_directions_in_r²SCAN": {"optical_permittivity": 4.55, "static_permittivity": 17.6, "mean_longitudinal_optical_phonon_meV": 83}, "masses_of_one_band_and_valley_in_HSE06": {"electron": {"density_of_states": 1.6, "harmonic_mean": 1.3}, "hole": {"density_of_states": 3.1, "harmonic_mean": 2.7}}}, "run_times": ["HSE06 relaxation and search for lower electronic states in our DFT code, 3 runs (144 atoms): 30 to 33 s each on one H100.", "HSE06 in our DFT code: both charges' relaxations, the points of both curves, and the searches for lower electronic states (144 atoms): 236 s on one H100.", "HSE06 relaxation of the perfect supercell, and band edges in the primitive cell, in our DFT code (144 atoms): 19 s on one H200.", "HSE06 electron–phonon couplings with the band edges in our DFT code (144 atoms): 164 s on one H100.", "DD-r²SCAN in our DFT code: both charges' relaxations, the points of both curves, and the searches for lower electronic states (144 atoms): 296 s on one H100.", "DD-r²SCAN relaxation of the perfect supercell, and band edges in the primitive cell, in our DFT code (144 atoms): 17 s on one H200.", "HISS in our DFT code: both charges' relaxations, the points of both curves, and the searches for lower electronic states (144 atoms): 332 s on one H100.", "HISS relaxation of the perfect supercell, and band edges in the primitive cell, in our DFT code (144 atoms): 49 s on one H200.", "r²SCAN in our DFT code: both charges' relaxations, the points of both curves, and the searches for lower electronic states (144 atoms): 1,423 s on 32 vCPUs (AMD EPYC 9755).", "r²SCAN relaxation of the perfect supercell, and band edges in the primitive cell, in our DFT code (144 atoms): 20 s on 32 vCPUs (AMD EPYC)."]}